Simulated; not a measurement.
{"formula": "Na2TlIn6", "space_group": "R-3m", "property": "relaxed structure and formation energy", "method": {"name": "r²SCAN", "program": "dft", "known_error": "On alloys and other crystals with few anions or none in our tests, it missed measured formation enthalpies by 0.05 eV per atom and volumes by 1.5% on average. Its competing phases and elements may have used any of our builds. Put on one zero, their energies agreed within 0.13 meV per atom in nine of ten, but about one magnetic run in fifty ended in another state."}, "notes": ["A learned potential took the relaxation's first steps, and DFT finished it. No distortion of lower symmetry was looked for, except any that an order of spins or orbitals brings, so the crystal may be unstable against one.", "The values with spin–orbit coupling rest on a further run, with no atom moved. All the others leave it out.", "The hull is built from a list of measured and predicted phases of these elements, in the same method. Most of those were relaxed by a learned potential and then loosely by DFT, which in a few left the potential's cell as it was.", "Without spin–orbit coupling, which lowers free atoms of Tl, Pb, Bi and Po, the cohesive energy is too high.", "The states at the Fermi level are averaged over about 0.1 eV.", "The formation energy is relative to bcc Na, hcp Tl and tetragonal In.", "Our list of phases has no other structure of this formula, so none was compared."], "structure": {"cell": {"a": 8.933, "c": 10.452}, "sites": [["Na", "6c", 0, 0, 0.3301], ["Tl", "3a", 0, 0, 0], ["In", "18g", 0.3328, 0, 0.5]], "relaxed_in": "r²SCAN", "before_relaxation": {"source": "a calculated one from the Alexandria database", "space_group": "R-3m", "cell": {"a": 9.204, "c": 10.08}, "sites": [["Na", "6c", 0, 0, 0.3304], ["Tl", "3a", 0, 0, 0], ["In", "18g", 0.3328, 0, 0.5]]}}, "values": {"formation_energy_eV_per_atom": -0.137, "energy_above_hull_meV_per_atom": 36, "cohesive_energy_eV_per_atom": 2.21, "band_gap_eV": 0.0, "states_at_fermi_level_per_eV_per_atom": 0.38, "unenhanced_sommerfeld_coefficient_mJ_per_K2_per_mol_of_atoms": 0.89, "density_g_per_cm3": 6.48, "volume_Å3_per_atom": 26.75, "magnetic_order": "none", "formation_energy_with_spin_orbit_eV_per_atom": -0.137, "band_gap_with_spin_orbit_eV": 0.0, "states_at_fermi_level_with_spin_orbit_per_eV_per_atom": 0.4, "dimensions_of_bonding": 3, "is_polar": false, "nearest_neighbours_Å": {"In–In": 2.97, "Na–In": 3.43, "Na–Tl": 3.45}, "neighbours": {"Na": "12 In (6 at 3.43 and 6 at 3.46 Å), 1 Tl at 3.45 Å and 1 Na at 3.55 Å", "Tl": "2 Na at 3.45 Å and 12 In at 3.45 Å", "In": "5 In (2 at 2.97, 1 at 2.99 and 2 at 3.48 Å), 4 Na (2 at 3.43 and 2 at 3.46 Å) and 2 Tl at 3.45 Å"}, "lowest_mixture_of_other_formulas": [{"formula": "Na3In7", "space_group": "R-3m", "share_of_atoms": 0.444, "formation_energy_eV_per_atom": -0.223, "structure_is_by_analogy": true}, {"formula": "NaIn4", "space_group": "C2/m", "share_of_atoms": 0.444, "formation_energy_eV_per_atom": -0.167, "structure_is_by_analogy": true}, {"formula": "Tl", "share_of_atoms": 0.111}], "energy_above_that_mixture_meV_per_atom": 36}, "notes_on_the_results": {"notes": ["No moments survive from a start with parallel spins."]}, "run_times": {"relaxation_and_ground_state": ["The learned potential PET-MAD, first guess at the structure, which DFT may not use (9 atoms): 10 s on 4 vCPUs (AMD EPYC).", "r²SCAN single point, 4 runs (9 atoms): from 4 s (128 k-points, light settings) to 8 s (500 k-points) on 4 vCPUs (AMD EPYC), summing to 26 s.", "r²SCAN relaxation, 2 runs (9 atoms, 6 steps): 8 s (500 k-points) and 10 s (160 k-points) on 16 vCPUs.", "r²SCAN single point with band energies (9 atoms, 196 k-points, bands at 125 k-points): 5 s on 16 vCPUs (AMD EPYC).", "r²SCAN single point with density of states (9 atoms, 108 k-points, 864-point k-mesh for the density of states): 25 s on 16 vCPUs (Intel Xeon).", "r²SCAN+SOC single point with density of states (9 atoms, 108 k-points, 864-point k-mesh for the density of states): 20 s on 16 vCPUs (Intel Xeon).", "Together these used 21 vCPU-minutes."]}}